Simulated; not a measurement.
{"formula": "Cs3(B12H12)Br", "space_group": "R-3m", "property": "lattice thermal conductivity", "of": {"temperature_K": 600}, "method": {"name": "the phonons' Boltzmann equation with three-phonon, four-phonon and isotope scattering, and wave-like tunnelling between branches, on forces from r²SCAN", "program": "The DFT code, phono3py 4.13 and FourPhonon 1.3, with our own scripts for the force constants", "known_error": "In our tests near 300 K, some in PBEsol, crystals that were too anharmonic for this method or had imaginary modes came out at 0.3 to 4 times the measured value."}, "notes": ["The crystal is taken as perfectly ordered, and any mixing of its elements on one kind of site, as in a solid solution, would usually lower the conductivity, and greatly if their masses differ widely.", "Wavevectors q are in the reciprocal axes of the conventional cell.", "The remaining notes are on the crystal's structure and ground state.", "The gap in r²SCAN is typically 20 to 30% too narrow, by our tests."], "caution": "Some of these results are doubtful; see the notes after them.", "structure": {"cell": {"a": 10.498, "c": 11.839}, "sites": [["Cs", "9d", 0.5, 0, 0.5], ["B", "18h", 0.0564, 0.9436, 0.3866], ["B", "18h", 0.0912, 0.9088, 0.5269], ["H", "18h", 0.0966, 0.9034, 0.3067], ["H", "18h", 0.1559, 0.8441, 0.5469], ["Br", "3a", 0, 0, 0]], "relaxed_in": "r²SCAN", "starting_structure": "a calculated one from the Materials Project"}, "values": {"conductivity_W_per_m_K": null}, "ground_state": {"method": "r²SCAN", "program": "dft", "energy_above_hull_meV_per_atom": 0, "magnetic_order": "none"}, "notes_on_the_results": {"notes": ["The conductivity isn't settled, since the calculation gives its phonons a mean width of 11.3% of their frequencies, which is too wide for the method, whose limit is 8%. That width may be the method's error, since the crystal has stiff bonds, with phonons up to 2596 cm⁻¹, and where such bonds swing, as in a molecular ion, this method can overstate four-phonon scattering. Without four-phonon scattering, whose calculated rates are unsure once they are so high, the mean width would be 3.0%. The fitted force constants give no imaginary phonon.", "The solution itself came to 0.85 W/(m K), as a mean over directions. That and the figures below may be far off, and count as no values. In our tests, crystals that were too anharmonic mostly came out at 0.4 to 0.9 times their measured conductivities, but CuI at 4 times. The force constants were fitted to the forces in 50 randomly displaced supercells, with Born charges found by perturbation theory with r²SCAN.", "By direction, the solution came to 0.86 W/(m K) in the plane of a and b, and 0.83 along c.", "The heat capacity is 2.14 MJ/(m³ K). In displacements as large as classical thermal motion's, the cubic forces are 22% of the harmonic ones. The strongest bonds set that figure, which says little of a loosely held atom. Over all the modes, most of which carry little heat, the phonons' widths are on average 11.3% of their frequencies, and would be 3.0% without four-phonon scattering. Four-phonon collisions make 15% of the scattering of those that carry the heat.", "Half of the heat is carried by phonons below 27 cm⁻¹, and nine tenths below 64, in a spectrum that reaches 2596 and whose widest gap runs from 1093 to 2530. Half is carried by free paths of over 5.6 nm, in modes that hold 0.73% of the heat capacity. Half is carried by phonons that are faster than 1.4 km/s, and half by those that live longer than 4.3 ps. These medians follow whichever modes still carry the heat, so more scattering can raise them.", "By frequency, 18% of the heat is carried below 20 cm⁻¹, and from there, in steps of 10 cm⁻¹, the shares are 36, 17, 5, 13, 5, 1 and 1%, with 5% above 90. By branch, counted from the lowest at each wavevector, the first 6 carry 22, 25, 23, 1, 1 and 2%, and the other 78 together 25%.", "These are the 8 modes with the largest shares of the heat on this mesh of 225 wavevectors, each with its number of equivalent wavevectors, its frequency, speed and lifetime, and their joint share: branch 3 at q = (1/5, 0, 0), ×6, 23 cm⁻¹, 2.9 km/s, 6.9 ps, 11.4%; branch 2 at q = (1/5, 0, 0), ×6, 15 cm⁻¹, 1.9 km/s, 8.4 ps, 5.9%; branch 1 at q = (1/5, 0, 0), ×6, 13 cm⁻¹, 1.7 km/s, 5.8 ps, 3.3%; branch 1 at q = (1/5, 1/5, 1/3), ×12, 25 cm⁻¹, 1.4 km/s, 5.0 ps, 3.1%; branch 3 at q = (0, 0, 1/3), ×2, 25 cm⁻¹, 2.4 km/s, 5.4 ps, 3.0%; branch 3 at q = (1/5, 0, 1/3), ×6, 35 cm⁻¹, 2.4 km/s, 2.4 ps, 2.9%; branch 3 at q = (0, 1/5, 1/3), ×6, 34 cm⁻¹, 2.4 km/s, 2.4 ps, 2.9%; branch 2 at q = (0, 1/5, 1/3), ×6, 22 cm⁻¹, 1.6 km/s, 4.9 ps, 2.8%. The modes nearest Γ also stand for the longer waves that the mesh misses, so their shares, and those of the lowest frequencies, depend on the mesh. The four-phonon rates are sampled at random, so the lifetime and share of a mode that is scattered mostly that way can be far off.", "It would be 7% higher without four-phonon scattering, the same with one isotope of each element, and the same by relaxation times. Tunnelling between modes gives 73% of it, or 0.62 W/(m K), which is left out of the shares of the heat above. Our own correction for the longest sound waves, which phono3py's mesh samples poorly, gives 5% of the conductivity. In grains of 100 nm, whose walls scatter every phonon, it is 0.83 W/(m K), or 98% as much. Of the heat in those grains, tunnelling aside, half is carried below 28 cm⁻¹ and nine tenths below 66, and the lowest three branches carry 68%. With the bulk crystal's tunnelling, the conductivity within such a grain is 0.84 W/(m K) along a, 0.84 along b and 0.81 along c. Tunnelling isn't calculated again for the mean values without four-phonon scattering, with one isotope of each element and in grains, but is held at 0.62 W/(m K).", "By the fitted force constants, the lowest optical mode at Γ is 42 cm⁻¹, moving the atoms mostly along c, with 85% of its kinetic energy on Cs; and the lowest mode of the waves that double the cell, at q = (1/2, 0, 1/2), is 30 cm⁻¹, with 74% of its kinetic energy on Cs and 26% on Br. Under 40 cm⁻¹ the fit can be off by tens of cm⁻¹, and can hide a weak instability.", "At 600 K its phonons are strongly damped. Heat then also shifts their frequencies, which is left out, and can change the value by a third or more. The widths and the four-phonon share may be too high, and the conductivity too low, since the crystal has stiff bonds, with phonons up to 2596 cm⁻¹, and where such bonds swing, as in a molecular ion, this method can overstate four-phonon scattering. Hydrogen's zero-point motion is large, and its effect on the force constants is left out. In our test, r²SCAN gave LiH 1.5 times its measured conductivity, and NaH 3 times a pressed pellet's.", "A separate calculation of its harmonic spectrum, by frozen waves, found no imaginary mode at its own wavevectors."]}, "run_times": {"this_property": ["Drawing of randomly displaced supercells: 2 s on 4 vCPUs (Intel Xeon).", "r²SCAN single point, 54 runs: from 6 s (84 atoms, 4 k-points) to 23 s (140 atoms, 2×2×2 k-mesh) on 16 vCPUs (AMD EPYC), summing to 9.7 min.", "r²SCAN DFPT permittivity and Born charges with their ground state (28 atoms, 32 k-points, further k-points of its own for the field's response): 15 s on 16 vCPUs (AMD EPYC).", "phono3py and FourPhonon, phonon Boltzmann transport with three-phonon scattering and randomly sampled four-phonon processes, after a fit of force constants to given forces (28 atoms, 225 three-phonon q-points): 5.5 min on 16 vCPUs (AMD EPYC).", "Together these used 4.1 vCPU-hours."]}}